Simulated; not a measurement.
{"molecule": "WFCl4", "what": "The cross section and rate for the ionisation of tetrachlorofluorotungsten by electrons, with its polarisability, in the gas", "formula": "Cl4FW", "about": "Each species is calculated as one molecule in vacuum, in its lowest form found. Molecules are chosen to fill series, and some have never been made.", "series": ["The ions of MFCl4, in the gas", "The ions of WCl4X, in the gas", "The ions of WFₙCl4, in the gas", "The ions of WF₅₋ₙClₙ, in the gas", "The ions of WFClₙ, in the gas"], "method": {"structure": "The lowest form found of the neutral, a doublet, from starts that the learned potential OrbMol-v2 proposed. It was relaxed in ωB97X-D3(BJ), in PySCF.", "cross_section": "The binary-encounter-Bethe (BEB) model of Kim and Rudd (Phys. Rev. A 50, 3954), a formula with no fitted constant, on the binding and kinetic energies of Hartree–Fock orbitals from PySCF 2.15.1. Those are in def2-TZVP. The level with the largest share (88%) of the orbital that ωB97X-D3(BJ)'s ion lacks is moved to ωB97M-V's vertical ionisation energy, as is any that lies above that, and the others keep Hartree–Fock's energies, which are often too deep. The rates depend strongly on those levels, so they're rougher than the peak. It's the total over all the ions that a collision gives, but leaves out excitation followed by autoionisation. Orbitals of like energies are listed together. Atoms beyond Ne have that basis uncontracted, and SBKJC core potentials, after Huo and Kim (Chem. Phys. Lett. 319, 576). Ionisation from those cores is left out.", "on_G₀W₀'s_levels": "The same sum, on ωB97X-D3(BJ)'s orbitals in that basis, with their binding energies from PySCF's G₀W₀ (density-fitted, by analytic continuation), and with no level moved. Each estimates a band of the photoelectron spectrum, without spin–orbit coupling, though beyond about 20 eV a real band often breaks up into satellites. Levels that DFT puts deeper than 40 eV only keep DFT's energies, and are marked so. A level's make-up is Löwdin's, in the free atoms' orbitals. Each spin has levels of its own, which only roughly stand for the ion's multiplets.", "dipole_and_polarisability": "ωB97M-V without its VV10 term, in PySCF, with all electrons in x2c-TZVPPall and diffuse functions. The polarisability is the electronic part alone, from the dipole in small static fields."}, "checks_against_measurements": ["On 1 measured peak cross section of a transition metal's compound, BEB on Hartree–Fock's levels is off by 0.30 Å² (2.0%), but that is too few to judge. BEB on G₀W₀'s levels is off by 9.7%.", "The rates, and the cross sections away from the peak, aren't checked.", "On 23 measured first photoelectron bands of transition metals' compounds (mostly closed shells), G₀W₀ is off by a mean of 0.25 eV (2.6%) and at most 0.7 eV, which passes the limit of 5% that was set beforehand. Their deeper levels aren't checked.", "On 16 measured polarisabilities (of hydrides, halides, three metallocenes and OsO4), ωB97M-V is off by a mean of 0.31 Å³ (3.6%), which passes the limit of 6% that was set beforehand, as do its trends. It had no case like this one, so this counts as unchecked."], "vertical_ionisation_energy_eV": {"ωB97M-V": 9.17, "PBE0-D3(BJ)": 8.88, "r²SCAN-D4": 8.59, "B2GP-PLYP-D3(BJ)": 8.68, "CCSD(T)": 8.88}, "Hartree–Fock_orbitals_[binding_eV,kinetic_eV,electrons]": [[11.3, 40.7, 1, "moved to the ionisation energy"], [12.4, 25.8, 2], [12.7, 25.2, 2], [12.9, 23.7, 2], [12.9, 27.0, 1], [13.2, 24.4, 1], [13.4, 29.9, 2], [14.0, 23.7, 2], [15.0, 23.8, 3], [15.2, 23.9, 1], [15.3, 21.5, 1], [16.0, 30.4, 4], [16.5, 24.2, 2], [17.3, 31.9, 1], [19.8, 76.6, 4], [20.6, 80.1, 2], [29.6, 15.8, 3], [30.0, 15.6, 1], [30.9, 15.9, 4], [44.1, 106.5, 2], [57.6, 50.4, 2], [59.8, 50.3, 4], [99.5, 36.9, 2], [717.2, 1013.4, 2]], "BEB_cross_section_Å²": {"10 eV": 0.0576, "12 eV": 0.202, "15 eV": 1.34, "20 eV": 4.96, "30 eV": 10.3, "50 eV": 14.9, "70 eV": 16.1, "100 eV": 15.8, "200 eV": 12.7, "500 eV": 7.53, "1000 eV": 4.59}, "its_peak": {"eV": 78, "Å²": 16.1}, "BEB_rate_coefficient_for_Maxwellian_electrons_m³_per_s": {"kT = 2 eV": {"value": 2.2e-16, "with_the_methods'_highest_and_lowest_ionisation_energies": [2.2e-16, 2.6e-16]}, "kT = 3 eV": {"value": 2.2e-15, "with_the_methods'_highest_and_lowest_ionisation_energies": [2.2e-15, 2.4e-15]}, "kT = 5 eV": {"value": 1.7e-14, "with_the_methods'_highest_and_lowest_ionisation_energies": [1.7e-14, 1.8e-14]}, "kT = 10 eV": {"value": 1e-13, "with_the_methods'_highest_and_lowest_ionisation_energies": [1e-13, 1e-13]}}, "on_G₀W₀'s_levels": {"G₀W₀_levels_[binding_eV,kinetic_eV,electrons,make-up]": [[9.0, 43.9, 1, "50% Cl 3p, 48% W 5d"], [11.5, 26.4, 2, "98% Cl 3p"], [11.7, 26.1, 3, "97% Cl 3p"], [11.9, 24.4, 3, "99% Cl 3p"], [12.3, 33.5, 2, "86% Cl 3p"], [12.9, 24.8, 2, "96% Cl 3p"], [13.8, 26.3, 4, "85% Cl 3p"], [14.0, 22.3, 1, "75% Cl 3p, 24% W 5d"], [14.5, 36.8, 2, "72% Cl 3p"], [14.6, 28.2, 2, "59% Cl 3p, 36% W 5d"], [14.7, 29.9, 1, "64% Cl 3p, 29% W 5d"], [15.0, 24.4, 2, "78% Cl 3p"], [16.9, 71.7, 4, "77% F 2p"], [17.8, 79.8, 2, "78% F 2p"], [24.9, 15.9, 4, "91% Cl 3s"], [25.9, 15.9, 4, "88% Cl 3s"], [37.3, 107.9, 2, "89% F 2s"], [52.4, 50.2, 3, "98% W 5p", "DFT's"], [53.3, 50.1, 3, "97% W 5p", "DFT's"], [88.7, 37.4, 2, "98% W 5s", "DFT's"], [675.5, 1012.9, 2, "100% F 1s", "DFT's"]], "BEB_cross_section_Å²": {"10 eV": 0.0697, "12 eV": 0.319, "15 eV": 2.38, "20 eV": 6.95, "30 eV": 13.1, "50 eV": 18.0, "70 eV": 19.0, "100 eV": 18.5, "200 eV": 14.6, "500 eV": 8.58, "1000 eV": 5.2}, "its_peak": {"eV": 73, "Å²": 19.1}, "BEB_rate_coefficient_for_Maxwellian_electrons_m³_per_s": {"kT = 2 eV": 3.6e-16, "kT = 3 eV": 3.3e-15, "kT = 5 eV": 2.4e-14, "kT = 10 eV": 1.3e-13}, "agreement": "Its first level, at 8.99 eV, is 1% below ωB97M-V's vertical ionisation energy without its spin–orbit shift. Its peak is 18% above that on Hartree–Fock's levels, and its rate at kT = 3 eV is 52% above theirs."}, "in_ωB97M-V": {"dipole_moment_D": 0.5, "mean_polarisability_Å³": 15.6}, "atoms_in_ωB97X-D3(BJ)_Å": "W 0.000 0.000 0.000; F -1.017 -0.425 -1.448; Cl -0.982 -1.759 1.106; Cl 2.030 -0.825 0.398; Cl 0.888 1.723 -1.235; Cl -0.616 1.411 1.609", "run_times": ["ωB97X-D3(BJ) relaxations of a neutral species, with its vibrations, and its single points in four functionals and with spin–orbit coupling, and its ions at that structure, its Hartree–Fock orbitals and its dipole in small fields, in PySCF (6 atoms): 1,127 s on 8 vCPUs (AMD EPYC).", "ωB97X-D3(BJ) single points of a neutral and its cation, with the neutral's Hartree–Fock orbitals and G0W0 levels, in PySCF (6 atoms): 153 s on 8 vCPUs (Intel Xeon)."]}